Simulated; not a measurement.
{"formula": "ZnSbI", "space_group": "Cmcm", "property": "refractive index and optical absorption", "method": {"name": "r²SCAN+rVV10 by independent particles, moved to HSE06's gap, without excitons, local fields, phonons or spin–orbit coupling", "program": "dft", "known_error": "In our tests on 54 crystals with direct gaps over 1.2 eV, it missed the refractive index measured below the gap by 3% on average, while Abbe numbers were about a quarter too high, and absorption near the edge was often only half the measured."}, "notes": ["Local fields would lower the index and the absorption most for light polarised perpendicular to its layers. In our tests on four layered semiconductors, that index less the one within the layers was 0.2 to 0.6 too high, so a large birefringence may be half the real one, and a small one many times too small or of the wrong sign. If p, d or f levels of Sb and I form a band edge, spin–orbit coupling mixes them, which can brighten a weak or forbidden transition, though not one that parity forbids, and can shrink the spread between polarisations.", "The onsets share the error of HSE06's gap. In our tests on 31 oxides and halides of Zn, Cd, Ga, In, Ge, Sn or Sb, HSE06's gap was nearly always narrower than the measured one, by 0.55 eV on average.", "Coordinates of k are in the reciprocal axes of the conventional cell."], "caution": "Some of these results are doubtful; see the notes after them.", "values": {"refractive_index_at_long_wavelengths": 2.67, "electronic_permittivity": 7.1, "refractive_index_at_589_nm": 3.02, "refractive_index_at_589_nm_by_polarisation": {"along a": 3.13, "along b": 2.9, "along c": 3.04}, "birefringence_at_long_wavelengths": 0.105, "birefringence_at_589_nm": 0.227, "abbe_number": null, "onset_of_direct_absorption_at_1_per_μm_eV": 2.2, "onset_above_band_gap_eV": 1.0, "onset_of_direct_absorption_at_10_per_μm_eV": 2.65, "direct_absorption_at_589_nm_per_μm": 0.69, "efficiency_of_an_ideal_solar_cell_0.5_μm_thick_by_direct_absorption_percent": 16.2}, "structure": {"cell": {"a": 4.592, "b": 21.115, "c": 4.165}, "sites": [["Zn", "4c", 0, 0.1044, 0.25], ["Sb", "4c", 0, 0.5448, 0.25], ["I", "4c", 0, 0.8174, 0.25]], "relaxed_in": "r²SCAN+rVV10", "starting_structure": "a guess, made by putting other elements into another crystal's structure, and relaxing or resizing it with learned potentials"}, "ground_state": {"method": "r²SCAN+rVV10", "program": "dft", "energy_above_hull_meV_per_atom": 3, "magnetic_order": "none"}, "notes_on_the_results": {"notes": ["Every transition is moved up by 0.43 eV, which makes the least direct gap 1.20 eV, as in HSE06. That is also its band gap.", "The transition across r²SCAN+rVV10's least direct gap, at the zone-boundary point k = (0, 1, 0), is weak: its Kane energy 2|p|²/m is 0.59 eV, as a mean over polarisations (1.8 along a, 0.00 along b and 0.00 along c). The first transition at that point whose mean Kane energy is 1 eV or more lies 1.05 eV higher.", "Direct absorption that is under 1 per μm, but can still matter in a thick piece, begins at the least direct gap of 1.20 eV.", "Some polarisation reaches 1 per μm at 2.07 eV, and at 2.78 eV all of them do, a spread of 0.71 eV. By axis, it is first reached at 2.07 eV along a, 2.32 eV along b and 2.78 eV along c.", "Up to 8 eV, the mean ε₂, smoothed by 0.1 eV, has a peak of 12 at 4.5 eV.", "Light of 589 nm lies above the direct gap, so the index there is the real part of a complex one, which we haven't tested and which can change fast with the wavelength. The mean index rises by 0.4106 from 656 to 486 nm, for an Abbe number of 4.9, which doesn't count, since the crystal absorbs at or near those wavelengths.", "Sunlight (AM1.5G) offers 39.8 mA/cm² above the band gap of 1.20 eV, of which a film 500 nm thick on a mirror, with no reflection at its front, absorbs 19.7. With only the radiative loss of a perfect absorber with that gap, a film's efficiency would be 16.2%.", "Spin–orbit coupling, which is left out, narrows the least direct gap by 0.10 eV, and may move the onsets by as much.", "The remaining notes are on the crystal's structure and ground state.", "The crystal's relaxation began in space group P2_1/m with 6 atoms in the primitive cell, and ended within 0.03 Å of the higher symmetry of space group Cmcm.", "At its size, the gap in r²SCAN+rVV10 is typically 20 to 40% too narrow, by our tests, and can be under half the real one."]}, "run_times": {"this_property": ["HSE06 single point with band energies (6 atoms, 80 k-points, bands at 7 k-points): 24 s on 16 vCPUs (Intel Xeon).", "r²SCAN+rVV10 single point with independent-particle optics (6 atoms, 80 k-points, 40-point k-mesh for the optics, 80 bands, k·p interpolation between the k-points): 69 s on 4 vCPUs (Intel Xeon).", "r²SCAN+rVV10 single point with independent-particle optics (6 atoms, 80 k-points, 1 k-point for the optics, 11 empty bands): 28 s on 4 vCPUs (Intel Xeon).", "Together these used 13 vCPU-minutes."]}}